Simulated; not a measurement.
{"formula": "MnAs2", "space_group": "Pnnm", "property": "magnetic moments under pressure", "method": {"name": "r²SCAN, from cells of slightly less and more volume with the shape and atoms relaxed, at 0 K", "program": "dft", "known_error": "In our tests of r²SCAN on three strongly magnetic metals, the net moment's fall with pressure was within 12% of the measured one in two of them, but three times too small in YFe₂, and in 29 crystals whose d ln m/d ln V was 1 or more, another meta-GGA found no magnetic order in half, and typically differed by a factor of two in the rest."}, "notes": ["r²SCAN can give V, Cr or Mn moments that are too large, or that the real metal lacks, and may then make it far too soft. In one test, on ten metals in which a third or more of the atoms were of those elements and had at least 1 μB, three bulk moduli were 24 to 43% below the measured ones, and the rest within 18%.", "The remaining notes are on the crystal's structure and ground state.", "r²SCAN can give a metal moments that are too large, or that the real one lacks, and can choose the wrong order.", "r²SCAN's large moments on Mn made several metals' volumes over 5% too large in our tests."], "caution": "The crystal's structure or ground state is in some doubt; see the notes after the results.", "structure": {"cell": {"a": 5.108, "b": 6.181, "c": 3.516}, "sites": [["Mn", "2a", 0, 0, 0], ["As", "4g", 0.1834, 0.3756, 0]], "relaxed_in": "r²SCAN", "starting_structure": "a calculated one from the Open Quantum Materials Database"}, "values": {"log_moment_slope_with_log_volume": 1.09, "hydrostatic_bulk_modulus_GPa": 66.3}, "ground_state": {"method": "r²SCAN", "program": "dft", "energy_above_hull_meV_per_atom": 21, "magnetic_order": "antiferromagnetic"}, "notes_on_the_results": {"notes": ["With 2% less and more volume (steps of 0.02 in ln V), and the shape and atoms relaxed, in the same magnetic order, the pressure changes by +1.36 and −1.30 GPa, which is a bulk modulus of 66.3 GPa. Each 1% of volume changes a by 0.10%, b by 0.22% and c by 0.68%.", "The integral of the spin density's size, which is 1.30 μB per atom, changes by −2.23% when squeezed and by +2.12% when stretched, so d ln m/d ln V is 1.09.", "The remaining notes are on the crystal's structure and ground state.", "The crystal's relaxation moved far from the starting structure.", "In its magnetic order, a distortion strains the crystal by up to 0.3%, which is averaged out in the structure that is given."]}, "run_times": {"this_property": ["r²SCAN relaxation in a fixed cell, 9 runs (12 atoms, 400 k-points, spin-polarised): from 35 s (2 steps) to 93 s (4 steps) on 16 vCPUs, summing to 7.9 min."]}}